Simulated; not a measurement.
{"formula": "Ti6Fe5Ga", "space_group": "Immm", "property": "plasma frequency and Fermi velocity", "method": {"name": "r²SCAN", "program": "The DFT code and BoltzTraP2 26.3.1", "known_error": "In our tests on 28 metals, its plasma frequencies missed the measured ones by 13% in the median and were mostly too high, most of all in the magnets Fe and FeSn, at 1.7 and 2.6 times the measured."}, "notes": ["BoltzTraP2 interpolated the bands from 1331 irreducible k-points. The sums over the Fermi surface are at 300 K, without spin–orbit coupling. The plasma frequency is Drude's, unscreened. All electrons are taken to have one mean free path λ, which isn't calculated. Correlations that make electrons heavier are left out.", "These are the figures of the magnetic order that is given, and can change much with that order.", "The remaining notes are on the crystal's structure and ground state.", "r²SCAN puts the magnetic metals Cr, Fe and Co too low in energy beside many of their compounds, so one that has been made can seem unstable, most of all where that element is among its competing phases.", "r²SCAN can give a metal moments that are too large, or that the real one lacks, and can choose the wrong order."], "values": {"plasma_frequency_eV": 3.76, "rms_fermi_velocity_1e5_m_per_s": 3.62, "resistivity_times_mean_free_path_1e-16_ohm_m2": 14.1, "lowest_plasma_frequency_eV": 3.17, "highest_plasma_frequency_eV": 4.13, "resistivity_times_mean_free_path_along_best_axis_1e-16_ohm_m2": 12.1, "resistivity_times_mean_free_path_along_worst_axis_1e-16_ohm_m2": 18.6, "spin_polarisation_of_current_percent": 59}, "structure": {"cell": {"a": 4.279, "b": 6.073, "c": 12.851}, "sites": [["Ti", "4g", 0, 0.2376, 0], ["Ti", "8l", 0, 0.255, 0.3295], ["Fe", "2b", 0, 0.5, 0.5], ["Fe", "4i", 0, 0, 0.168], ["Fe", "4j", 0.5, 0, 0.3386], ["Ga", "2c", 0.5, 0.5, 0]], "relaxed_in": "r²SCAN", "starting_structure": "a calculated one from the Alexandria database"}, "ground_state": {"method": "r²SCAN", "program": "dft", "energy_above_hull_meV_per_atom": 25, "magnetic_order": "ferrimagnetic"}, "notes_on_the_results": {"notes": ["The plasma frequency is 4.13 eV along a, 3.92 along b and 3.17 along c, with a root mean square of 3.76.", "The resistivity times λ is 12.1 × 10⁻¹⁶ Ω m² along a, 13.3 along b and 18.6 along c, with a harmonic mean of 14.1.", "The mean plasma frequency is 3.36 eV for the majority spin and 1.70 eV for the minority spin, which add in squares. In these sums the two spins have 0.28 and 0.30 states per eV and atom, with root-mean-square velocities of 4.66 and 2.27 × 10⁵ m/s. With one relaxation time, the current's spin polarisation is 59%, in favour of the majority spin."]}, "run_times": {"this_property": ["r²SCAN single point with band energies, 10 runs (12 atoms, 540 k-points, spin-polarised): from 29 s (bands at 93 k-points) to 53 s (bands at 320 k-points) on 16 vCPUs, summing to 6.7 min.", "BoltzTraP2, band interpolation and Boltzmann transport, 4 runs (12 atoms, 17 bands): from 8 s (93 irreducible k-points) to 18 s (1,331 irreducible k-points) on 4 vCPUs (AMD EPYC), summing to 46 s.", "Together these used 1.8 vCPU-hours."]}}